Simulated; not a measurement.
{"formula": "La2Ir3InGa4", "space_group": "P-4m2", "property": "relaxed structure and formation energy", "method": {"name": "r²SCAN", "program": "dft", "known_error": "On alloys and other crystals with few anions or none in our tests, it missed measured formation enthalpies by 0.05 eV per atom and volumes by 1.5% on average. Its competing phases and elements may have used any of our builds. Put on one zero, their energies agreed within 0.13 meV per atom in nine of ten, but about one magnetic run in fifty ended in another state."}, "notes": ["A learned potential took the relaxation's first steps, and DFT finished it. No distortion of lower symmetry was looked for, except any that an order of spins or orbitals brings, so the crystal may be unstable against one.", "The values with spin–orbit coupling rest on a further run, with no atom moved. All the others leave it out.", "The hull is built from a list of measured and predicted phases of these elements, in the same method. Most of those were relaxed by a learned potential and then loosely by DFT, which in a few left the potential's cell as it was.", "In our tests the cohesive energies of 22 transition metals missed by 0.4 eV per atom on average, and a compound carries its elements' errors in proportion.", "The states at the Fermi level are averaged over about 0.1 eV.", "A label such as Ir1 counts that element's sites, in the structure's order.", "The formation energy is relative to double hcp La, fcc Ir, tetragonal In and α-Ga.", "Our list of phases has no other structure of this formula, so none was compared."], "values": {"formation_energy_eV_per_atom": -0.704, "energy_above_hull_meV_per_atom": 91, "cohesive_energy_eV_per_atom": 5.0, "band_gap_eV": 0.0, "states_at_fermi_level_per_eV_per_atom": 0.71, "unenhanced_sommerfeld_coefficient_mJ_per_K2_per_mol_of_atoms": 1.68, "density_g_per_cm3": 10.46, "volume_Å3_per_atom": 19.81, "magnetic_order": "none", "formation_energy_with_spin_orbit_eV_per_atom": -0.699, "band_gap_with_spin_orbit_eV": 0.0, "states_at_fermi_level_with_spin_orbit_per_eV_per_atom": 0.68, "dimensions_of_bonding": 3, "is_polar": false, "nearest_neighbours_Å": {"Ir–Ga": 2.5, "In–Ga": 2.66, "La–Ir": 3.23}, "neighbours": {"La": "6 Ir (4 at 3.23 and 2 at 3.59 Å), 8 Ga (4 at 3.28 and 4 at 3.35 Å) and 2 In at 3.59 Å", "Ir1": "4 Ga at 2.66 Å, 4 In at 3.00 Å and 4 La at 3.59 Å [distorted cuboctahedron]", "Ir2": "5 Ga (1 at 2.50 and 4 at 2.54 Å) and 4 La at 3.23 Å", "In": "4 Ga at 2.66 Å, 4 Ir at 3.00 Å and 4 La at 3.59 Å [distorted cuboctahedron]", "Ga1 and Ga2": "4 Ir at 2.54 Å, 4 Ga at 3.00 Å and 4 La at 3.35 Å [distorted cuboctahedron]", "Ga3": "3 Ir (1 at 2.50 and 2 at 2.66 Å), 2 In at 2.66 Å and 4 La at 3.28 Å"}, "lowest_mixture_of_other_formulas": [{"formula": "La2Ir3Ga5", "space_group": "Ibam", "share_of_atoms": 0.696, "formation_energy_eV_per_atom": -0.831, "structure_is_from": "Alexandria"}, {"formula": "LaIr2Ga2", "space_group": "P4/nmm", "share_of_atoms": 0.13, "formation_energy_eV_per_atom": -0.823, "structure_is_from": "OQMD"}, {"formula": "La5Ir6In11", "space_group": "Cmmm", "share_of_atoms": 0.096, "formation_energy_eV_per_atom": -0.68, "structure_is_by_analogy": true}, {"formula": "LaIrIn4", "space_group": "Cmcm", "share_of_atoms": 0.078, "formation_energy_eV_per_atom": -0.574, "structure_is_from": "Alexandria"}], "energy_above_that_mixture_meV_per_atom": 91}, "structure": {"cell": {"a": 4.249, "c": 10.971}, "sites": [["La", "2g", 0, 0.5, 0.264], ["Ir", "1a", 0, 0, 0], ["Ir", "2g", 0, 0.5, 0.627], ["In", "1b", 0.5, 0.5, 0], ["Ga", "1c", 0.5, 0.5, 0.5], ["Ga", "1d", 0, 0, 0.5], ["Ga", "2g", 0, 0.5, 0.8549]], "relaxed_in": "r²SCAN", "before_relaxation": {"source": "a calculated one from the Alexandria database", "space_group": "P-4m2", "cell": {"a": 4.264, "c": 11.106}, "sites": [["La", "2g", 0, 0.5, 0.2636], ["Ir", "1a", 0, 0, 0], ["Ir", "2g", 0, 0.5, 0.6275], ["In", "1b", 0.5, 0.5, 0], ["Ga", "1c", 0.5, 0.5, 0.5], ["Ga", "1d", 0, 0, 0.5], ["Ga", "2g", 0, 0.5, 0.8539]]}}, "notes_on_the_results": {"notes": ["No lower state came from starting with parallel or opposed spins."]}, "run_times": {"relaxation_and_ground_state": ["The learned potential PET-MAD, first guess at the structure, which DFT may not use (10 atoms): 21 s on 4 vCPUs (Intel Xeon).", "r²SCAN single point, 8 runs (10 atoms): from 16 s (196 k-points, light settings) to 42 s (196 k-points, spin-polarised, light settings) on 4 vCPUs (Intel Xeon), summing to 4.0 min.", "r²SCAN single point, 3 runs (20 atoms, spin-polarised, light settings): from 24 s (100 k-points) to 40 s (98 k-points) on 16 vCPUs (Intel Xeon), summing to 1.7 min.", "r²SCAN relaxation (10 atoms, 196 k-points, 5 steps): 34 s on 4 vCPUs (Intel Xeon).", "r²SCAN single point with band energies (10 atoms, 256 k-points, bands at 121 k-points): 15 s on 16 vCPUs (Intel Xeon).", "r²SCAN single point with density of states (10 atoms, 147 k-points, 1,176-point k-mesh for the density of states): 9 s on 16 vCPUs (AMD EPYC).", "r²SCAN+SOC single point with density of states (10 atoms, 147 k-points, 1,176-point k-mesh for the density of states): 45 s on 16 vCPUs (Intel Xeon).", "Together these used 65 vCPU-minutes."]}}